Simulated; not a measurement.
{"formula": "KPuO2", "space_group": "R-3m", "property": "electric field gradients and quadrupole couplings", "method": {"name": "r²SCAN+U (U = 1 eV on Pu)", "program": "dft", "known_error": "In our tests on 74 crystals, none a known magnet or with a U, 83 quadrupole couplings lay typically 10% from the measured ones, but small ones can be far off, and in four salts with nearly degenerate d orbitals Fe's Mössbauer splittings were mostly 1.6 to 3 times too large."}, "notes": ["The gradients are for atoms at rest. Vzz is the tensor's principal value of largest size. A coupling is the size of eQVzz/h, for the isotope's tabulated quadrupole moment Q (Stone, IAEA, INDC(NDS)-0833, 2021).", "Spin–orbit coupling is left out, which can move the gradients at and beside Pu. In our tests it moved some heavy elements' by next to nothing, and Bi's in Bi₂Se₃ by over half.", "The gradients are those of the magnetic state, whose order, uneven filling of the orbitals or slight distortion can give a site a gradient or an asymmetry that the structure's symmetry forbids. Where it makes a site's atoms differ, the largest is given. An NQR line leaves out the hyperfine field of that order, which would split it.", "The remaining notes are on the crystal's structure and ground state.", "With spin–orbit coupling a gap in r²SCAN+U is usually too narrow, so it needn't be nearer the real one than the gap without.", "r²SCAN+U can choose the wrong magnetic order, or give one to a crystal that really has none."], "caution": "The crystal's structure or ground state is in some doubt; see the notes after the results.", "structure": {"cell": {"a": 3.61, "c": 18.593}, "sites": [["K", "3a", 0, 0, 0], ["Pu", "3b", 0, 0, 0.5], ["O", "6c", 0, 0, 0.2304]], "relaxed_in": "r²SCAN+U (U = 1 eV on Pu)", "starting_structure": "a calculated one from the Alexandria database"}, "values": {"sites": {"K": {"Vzz_1e21_V_per_m2": -2.71, "asymmetry": 0.03, "Vzz_axis": "along c", "isotope": "39K", "quadrupole_coupling_size_MHz": 3.95, "highest_NQR_line_MHz": 1.97}, "Pu": {"Vzz_1e21_V_per_m2": null}, "O": {"Vzz_1e21_V_per_m2": 0.65, "asymmetry": 0.77, "isotope": "17O", "quadrupole_coupling_size_MHz": 0.4, "highest_NQR_line_MHz": 0.11}}}, "ground_state": {"method": "r²SCAN+U", "program": "dft", "energy_above_hull_meV_per_atom": 0, "magnetic_order": "antiferromagnetic"}, "notes_on_the_results": {"notes": ["In 10²¹ V/m², Vzz comes out as +40.9 (asymmetry 0.17) at Pu. That isn't given as a value, since the f shell may be partly filled, and this calculation can't be relied on for which of its orbitals are filled.", "The remaining notes are on the crystal's structure and ground state.", "The ground state's moments on plutonium are the spins alone, without the orbital moments that spin–orbit coupling brings. The real moments on plutonium, and their order, may be quite different, or they may vanish.", "An order of the f orbitals strains the crystal by up to 0.8%, which is averaged out in the structure that is given.", "The electrons with a U may settle in several states, and this is the lowest that a search found in this cell."]}, "run_times": {"this_property": ["r²SCAN+U single point with electric field gradients (8 atoms, 288 k-points, spin-polarised): 15 s on 16 vCPUs (AMD EPYC)."]}}